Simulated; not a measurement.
{"material": "amorphous Hf₈₄Si₁₆ oxide", "family": "amorphous high-κ oxides", "design": {"base": "Hf", "second": "Si", "second_percent": 16, "third": null, "third_percent": 0, "fourth": null, "fourth_percent": 0, "nitrogen": 0}, "nominal_atomic_percent": {"Hf": 28.0, "O": 66.67, "Si": 5.33}, "method": "One cell of this glass, which learned potentials quenched from the melt and DFT then relaxed. One cell's values scatter about the glass's. Springs kept the hot anions from pairing. So fast a quench leaves more disorder than a real glass has, and the composition may really crystallise or unmix. VASP then calculated the cells in r²SCAN+rVV10 at one k-point, without spin. A cell counts as relaxed if no force is over 0.15 eV/Å. A learned potential proposes how the ions follow a strain or a field, and directions in which it slides are pinned. That can leave one cell's modulus a fifth too high. The moduli are Voigt's averages, an upper bound. Neighbours are counted within 1.32 times the cation's usual distance to its three nearest anions, and their means are over the cations. The mean bond length averages each kind of bond's median. The formation energy is from the elements' crystals and molecules, whose runs had their own cutoff and k-meshes, with no correction. The electrons' responses are plain r²SCAN's. The spectrum is of independent electrons on a finer mesh, with the empty bands raised by HSE06's shift. Tauc's line is fitted where α is 30,000 to 200,000 per cm, and no gap is given where it ends well below the cells' lowest transitions. The index is at 633 nm, from ε∞ in a finite field, with that spectrum's dispersion.", "check_against_measurements": {"summary": "Against measurements on dense films and bulk glasses of oxides and oxynitrides, this method's mean error, and its root-mean-square error in a change, were: density 1% low and 5% (45 cases); Young's modulus 18% low and 21% (29 cases); index 1% high and 3% (34 cases); dielectric constant κ 3% low and 37% (76 cases); Tauc gap 13% low and 23% (31 cases, and 1 with no value). Over amorphous materials of all sorts, they were 1% high and 2% for 50 bond lengths, and 1% high and 13% for 53 coordination numbers. No formation energy or thermal conductivity was compared.", "properties": {"density": {"bar": "met", "least_change_taken_as_resolved": "12%"}, "Young's modulus": {"bar": "missed, with an error in a change of 21% (23% among films), against a bar of 11% and 64% for predicting no change", "least_change_taken_as_resolved": "26%"}, "refractive index": {"bar": "missed, with an error in a change of 4.1% among films, against a bar of 3.5% and 19% for predicting no change", "least_change_taken_as_resolved": "7%"}, "dielectric constant κ": {"bar": "missed, with an error in a change of 37% (45% among films), against a bar of 15% and 90% for predicting no change", "least_change_taken_as_resolved": "57%"}, "Tauc gap": {"bar": "missed, with an error in a change of 23%, against a bar of 9% and 39% for predicting no change", "least_change_taken_as_resolved": "26%"}, "mean bond length": {"bar": "missed, with an error in a change of 2.7% among films, against a bar of 2% and 22% for predicting no change", "least_change_taken_as_resolved": "4%"}, "mean coordination number": {"bar": "missed, with an error in a change of 13% (15% among films), against a bar of 10% and 69% for predicting no change", "least_change_taken_as_resolved": "17%"}}}, "atoms_in_the_cell": {"Hf": 28, "O": 66, "Si": 5}, "density_g_per_cm3": 8.067, "youngs_modulus_gpa": 127.954, "mean_coordination": 5.909, "mean_bond_length_angstrom": 2.06, "formation_energy_ev_per_atom": -3.586, "static_dielectric_constant": 14.29, "refractive_index": 1.972, "tauc_gap_ev": 5.627, "bulk_modulus_gpa": 110.107, "shear_modulus_gpa": 48.975, "electronic_dielectric_constant": 3.786, "hse06_gap_between_levels_at_gamma_ev": 5.363, "failures": [], "structure_from_the_learned_potential": {"cubic_cell_side_angstrom": 10.866, "positions_angstrom": {"Hf": [[1.338, 0.032, 4.336], [7.947, 7.63, 7.346], [3.302, 6.08, 3.934], [8.333, 7.374, 1.639], [3.624, 8.922, 2.212], [9.281, 4.336, 6.331], [2.823, 1.564, 6.817], [4.981, 0.793, 4.587], [5.05, 1.892, 10.438], [10.293, 1.238, 7.113], [9.555, 10.483, 1.842], [7.936, 0.749, 5.242], [6.43, 0.094, 8.051], [6.346, 8.5, 4.182], [2.685, 7.119, 9.887], [8.443, 2.168, 10.283], [1.646, 0.947, 1.229], [6.064, 7.783, 10.144], [9.88, 6.087, 9.513], [5.388, 4.961, 0.814], [8.214, 2.897, 2.956], [5.853, 3.527, 5.942], [2.36, 3.97, 1.493], [0.06, 9.317, 9.47], [0.888, 3.07, 9.068], [6.501, 10.335, 1.204], [3.482, 10.064, 9.553], [0.603, 6.972, 1.577]], "O": [[7.666, 4.496, 4.819], [9.443, 8.049, 8.905], [7.271, 3.974, 7.409], [5.559, 10.565, 10.143], [6.352, 10.226, 5.286], [8.316, 0.31, 7.29], [3.277, 0.799, 10.848], [10.151, 8.584, 1.716], [2.788, 8.875, 0.388], [5.269, 5.163, 4.577], [1.938, 5.793, 0.556], [9.274, 8.304, 5.999], [9.905, 10.778, 5.256], [2.788, 5.43, 5.71], [7.171, 6.753, 3.303], [0.183, 0.582, 2.722], [3.966, 3.458, 0.332], [4.091, 2.522, 5.449], [4.761, 4.514, 7.25], [10.005, 1.739, 9.206], [7.751, 9.254, 2.721], [9.099, 5.911, 7.538], [0.549, 4.99, 9.255], [8.571, 4.309, 9.598], [4.346, 8.333, 9.165], [8.445, 0.878, 3.183], [4.209, 0.554, 8.1], [2.829, 6.073, 8.256], [0.903, 9.15, 5.16], [0.174, 10.627, 0.197], [8.786, 2.93, 1.135], [4.505, 7.775, 3.806], [6.07, 3.958, 9.963], [1.917, 9.062, 8.812], [10.672, 5.281, 5.328], [1.432, 1.215, 8.267], [6.712, 4.356, 2.443], [2.5, 10.49, 2.671], [1.213, 2.752, 0.207], [0.6, 7.543, 10.339], [2.207, 7.529, 2.806], [3.961, 5.059, 2.341], [2.326, 2.291, 2.538], [4.467, 6.393, 10.694], [8.973, 2.346, 5.738], [6.686, 7.523, 5.821], [10.079, 6.404, 3.026], [1.382, 5.085, 3.097], [9.63, 6.193, 0.622], [10.715, 10.021, 7.51], [9.941, 3.722, 3.41], [7.663, 8.707, 0.24], [5.197, 10.366, 2.966], [6.817, 8.976, 8.37], [5.32, 8.658, 1.111], [8.324, 0.33, 0.428], [6.881, 6.325, 0.621], [6.869, 6.295, 8.799], [6.152, 1.457, 6.452], [10.586, 3.27, 7.377], [6.046, 1.544, 1.14], [3.231, 0.089, 5.324], [2.491, 3.488, 7.693], [6.516, 2.147, 4.169], [1.073, 1.455, 5.739], [6.779, 1.684, 9.217]], "Si": [[7.124, 4.662, 8.892], [10.713, 5.09, 3.748], [10.414, 9.385, 6.015], [6.672, 5.292, 3.788], [3.201, 4.935, 7.202]]}}, "structure_relaxed_by_dft": {"cubic_cell_side_angstrom": 10.844, "positions_angstrom": {"Hf": [[1.328, 0.048, 4.334], [7.917, 7.603, 7.33], [3.308, 6.053, 3.927], [8.307, 7.364, 1.615], [3.61, 8.896, 2.207], [9.275, 4.32, 6.314], [2.81, 1.573, 6.808], [4.958, 0.809, 4.563], [5.02, 1.89, 10.384], [10.249, 1.233, 7.11], [9.527, 10.472, 1.846], [7.917, 0.736, 5.223], [6.401, 0.09, 8.028], [6.33, 8.491, 4.158], [2.672, 7.095, 9.866], [8.414, 2.168, 10.275], [1.646, 0.945, 1.238], [6.037, 7.774, 10.111], [9.868, 6.077, 9.488], [5.382, 4.944, 0.801], [8.206, 2.908, 2.975], [5.85, 3.517, 5.929], [2.362, 3.962, 1.499], [0.039, 9.306, 9.454], [0.889, 3.055, 9.064], [6.476, 10.324, 1.182], [3.441, 10.048, 9.52], [0.601, 6.985, 1.568]], "O": [[7.673, 4.495, 4.799], [9.405, 8.037, 8.877], [7.271, 3.954, 7.386], [5.537, 10.535, 10.114], [6.329, 10.213, 5.262], [8.295, 0.294, 7.272], [3.269, 0.789, 10.834], [10.123, 8.574, 1.709], [2.761, 8.853, 0.386], [5.263, 5.156, 4.567], [1.922, 5.777, 0.567], [9.243, 8.279, 5.974], [9.882, 10.744, 5.239], [2.785, 5.404, 5.697], [7.164, 6.751, 3.287], [0.182, 0.593, 2.725], [3.949, 3.457, 0.304], [4.084, 2.531, 5.442], [4.763, 4.503, 7.246], [9.98, 1.725, 9.197], [7.735, 9.252, 2.705], [9.073, 5.892, 7.525], [0.565, 4.976, 9.25], [8.558, 4.301, 9.585], [4.313, 8.318, 9.148], [8.432, 0.888, 3.18], [4.21, 0.588, 8.1], [2.814, 6.065, 8.23], [0.912, 9.124, 5.14], [0.172, 10.614, 0.204], [8.774, 2.935, 1.15], [4.5, 7.756, 3.791], [6.063, 3.934, 9.932], [1.889, 9.038, 8.789], [10.676, 5.288, 5.344], [1.458, 1.197, 8.287], [6.702, 4.354, 2.435], [2.491, 10.462, 2.678], [1.204, 2.744, 0.231], [0.582, 7.529, 10.308], [2.208, 7.501, 2.797], [3.97, 5.055, 2.317], [2.357, 2.276, 2.552], [4.452, 6.371, 10.659], [8.944, 2.34, 5.724], [6.661, 7.507, 5.797], [10.102, 6.372, 3.013], [1.436, 5.037, 3.139], [9.606, 6.187, 0.616], [10.691, 9.997, 7.489], [9.955, 3.707, 3.431], [7.644, 8.703, 0.219], [5.183, 10.343, 2.949], [6.784, 8.947, 8.35], [5.306, 8.631, 1.102], [8.301, 0.336, 0.429], [6.87, 6.312, 0.598], [6.845, 6.276, 8.77], [6.135, 1.454, 6.432], [10.559, 3.255, 7.381], [6.025, 1.548, 1.12], [3.22, 0.105, 5.321], [2.485, 3.482, 7.689], [6.506, 2.149, 4.162], [1.053, 1.452, 5.757], [6.774, 1.666, 9.197]], "Si": [[7.113, 4.647, 8.866], [10.739, 5.074, 3.765], [10.396, 9.349, 5.995], [6.668, 5.292, 3.78], [3.197, 4.923, 7.189]]}}, "run_times": ["melt and quench on the learned potential PET-MAD-S 1.6 (with VASP's single points, to correct its pressure), 6 runs (99 to 102 atoms): 6,690 to 10,860 s each on 4 vCPUs (AMD EPYC).", "r²SCAN+rVV10 relaxation in VASP, 6 runs (99 to 102 atoms): 252 to 539 s each on 16 vCPUs (AMD EPYC, Intel Xeon).", "r²SCAN response to a field in VASP, 4 runs (99 to 102 atoms): 1,582 to 2,140 s each on 16 vCPUs (AMD EPYC).", "r²SCAN+rVV10 force constants in VASP, 4 runs (99 to 102 atoms): 474 to 794 s each on 16 vCPUs (AMD EPYC, Intel Xeon).", "r²SCAN+rVV10 elastic constants in VASP, 6 runs (99 to 102 atoms): 864 to 1,486 s each on 16 vCPUs (AMD EPYC).", "HSE06 levels in VASP, 4 runs (99 to 102 atoms): 185 to 325 s each on 16 vCPUs (AMD EPYC, Intel Xeon).", "r²SCAN optical spectrum in VASP, 4 runs (99 to 102 atoms): 475 to 948 s each on 16 vCPUs (AMD EPYC, Intel Xeon)."]}